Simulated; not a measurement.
{"formula": "Sc2TiSnC", "space_group": "P4/mmm", "property": "optical response and colour of a metal", "method": {"name": "r²SCAN", "program": "dft", "known_error": "In our tests on 21 metals, its reflectance near 633 nm missed the measured one by 4 percentage points in the median, but by 19 to 28 in copper, TiN and AuAl₂, and in an earlier test by 38 in VN."}, "notes": ["The spectrum is that of independent particles, without local fields or spin–orbit coupling. The free electrons' damping isn't calculated, but taken as 0.1 eV. The transitions between bands are smeared by 0.1 eV, and their lifetimes, which would smooth peaks and dips, are left out.", "A reflectance is a flat surface's at normal incidence, and the colour is that of its mirror reflection in daylight. They and ε are means over polarisations. The film is free-standing and has that mean ε, and the sunlight is AM1.5G. The sphere is far smaller than the wavelength, and a value for a range is a mean over photon energy. The dip is the lowest clear local minimum from 390 to 750 nm, and its place is only rough.", "These are the figures of the magnetic order that is given, and can change much with that order. The plasma energy and colour can be far off if the moments are false.", "The lowest plasmon is taken as the first energy at which ε₁ rises through zero with an ε₂ under 2, or under 5 if that zero is sharp. The strongest peak of energy loss can lie far higher.", "The remaining notes are on the crystal's structure and ground state.", "r²SCAN can give a metal moments that are too large, or that the real one lacks, and can choose the wrong order."], "values": {"unscreened_plasma_energy_of_free_electrons_eV": 2.71, "least_unscreened_plasma_energy_over_polarisations_eV": 2.4, "polarisation_of_plasmon_and_onset": "along c", "lowest_plasmon_eV": 7.95, "interband_onset_eV": null, "reflectance_percent": {"450 nm": 47, "550 nm": 46, "633 nm": 47, "650 nm": 48}, "permittivity_at_633_nm": {"ε1": 9.4, "ε2": 19}, "dip_in_reflectance": {"wavelength_nm": 480, "reflectance_percent": 44}, "interband_ε2": {"0.5 eV": 16, "0.75 eV": 15, "1 eV": 13, "1.25 eV": 13, "1.5 eV": 12, "2 eV": 17, "3 eV": 19, "5 eV": 8.0}, "colour_CIELAB": {"L*": 73, "a*": 2, "b*": -2, "C*": 2}, "sunlight_absorbed_by_an_opaque_piece_percent": 55, "daylight_through_a_10_nm_film_percent": 26, "width_of_hyperbolic_range_eV": 0.0, "absorption_of_a_small_sphere_in_water_um2_per_um3": {"400 to 700 nm": 11, "700 to 1350 nm": 4.3}, "mean_interband_ε2_from_800_to_2500_nm": 13}, "structure": {"cell": {"a": 4.525, "c": 4.257}, "sites": [["Sc", "2e", 0, 0.5, 0.5], ["Ti", "1a", 0, 0, 0], ["Sn", "1c", 0.5, 0.5, 0], ["C", "1b", 0, 0, 0.5]], "relaxed_in": "r²SCAN", "starting_structure": "a calculated one from the Alexandria database"}, "ground_state": {"method": "r²SCAN", "program": "dft", "energy_above_hull_meV_per_atom": 58, "magnetic_order": "antiferromagnetic"}, "notes_on_the_results": {"notes": ["The free electrons' plasma energy is 2.71 eV (2.4 across c and 3.2 along c). The plasmon is given for light polarised along c, where the crystal conducts best. That polarisation's ε₁ first rises through zero at 0.70 eV, but with an ε₂ of 13 that is too damped to count as a plasmon. The lowest zero that is sharp, or has little loss, is the plasmon at 7.95 eV. By axis, the lowest plasmons are: none under 8 eV (a zero at 0.50 eV is too damped) across c and 7.95 eV (a zero at 0.70 eV is too damped) along c.", "Up to 8 eV, the mean ε₂ of the transitions between bands has local peaks of 19 at 1.9 eV and 22 at 2.9 eV. For light polarised along c, the ε₂ of the transitions between bands is already over 1 at 0.3 eV, the lowest energy that is looked at, so no onset is given. A clear window, in which it stays under 1 just above the plasmon, is looked for only where the plasmon lies under 5 eV.", "At 633 nm, depending on the polarisation, it reflects 46% across c and 51% along c, a contrast of 5 points.", "The absorption of a small sphere of it in water has no strong, clear peak between 0.5 and 5 eV, but rises to 68 μm² per μm³ by 5 eV. The sphere's plasmon needs ε₁ near −3.5 and a small ε₂.", "From 2.99 eV to 3.40 eV, ε₁ is negative for one polarisation and positive for another, and that is the widest of several such stretches. But to count as hyperbolic it has to be larger in size than ε₂ in both, and no such range is 0.05 eV wide. Within that stretch it comes nearest at 3.20 eV, where ε is −1.5 + 16i across c and 4.1 + 14i along c."]}, "run_times": {"this_property": ["r²SCAN single point with independent-particle optics (10 atoms, 504 k-points, 252-point k-mesh for the optics, 137 bands, k·p interpolation between the k-points, spin-polarised): 2.0 min on 4 vCPUs (AMD EPYC)."]}}